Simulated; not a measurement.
{"formula": "CeBiOS2", "space_group": "P4/nmm", "property": "magnetic ground state among collinear orders", "method": {"name": "r²SCAN+rVV10", "program": "dft", "known_error": "On compounds of Ce, Yb and the actinides in our tests, it told rightly whether a magnet has a net moment or is an antiferromagnet in 29 of 41, and gave moments to 30 of 43 that have no magnetic order."}, "notes": ["The moments are spins alone, and a site's is that within a sphere whose radius is about 0.4 of its atom's shortest bond.", "The values with spin–orbit coupling rest on a further run, with no atom moved and the spins started along c. All the others leave it out. A small change in Ce's spin doesn't show that the coupling matters little.", "The polarisation is averaged over about 0.1 eV.", "r²SCAN leaves the 4f electron of trivalent Ce at the Fermi level, which can make an insulator a metal. A partly filled 4f shell has several states in r²SCAN, and a calculation can end in one that is up to 0.1 eV per atom above the lowest.", "r²SCAN+rVV10 can give a metal moments that are too large, or that the real one lacks, and can choose the wrong order.", "The moment on Ce is the spin alone, without the orbital moment, which opposes the spin and is usually larger."], "caution": "Some of these results are doubtful; see the notes after them.", "structure": {"origin_choice": 2, "cell": {"a": 3.995, "c": 13.593}, "sites": [["Ce", "2c", 0.25, 0.25, 0.0911], ["Bi", "2c", 0.25, 0.25, 0.6253], ["O", "2a", 0.75, 0.25, 0], ["S", "2c", 0.25, 0.25, 0.3855], ["S", "2c", 0.25, 0.25, 0.813]], "relaxed_in": "r²SCAN+rVV10", "starting_structure": "a calculated one from the Materials Project"}, "values": {"magnetic_order": "ferromagnetic", "kind_of_order_is_decided_in_this_method": false, "net_moment_μB_per_formula_unit": 0.79, "magnetisation_T": 0.085, "site_moments_μB": {"Ce": 0.75}, "spin_polarisation_at_fermi_level_percent": 79, "with_spin_orbit": {"sizes_of_spin_moments_μB": {"Ce": 0.71}, "net_spin_moment_μB_per_formula_unit": 0.75}, "without_it_on_the_same_k_points": {"sizes_of_spin_moments_μB": {"Ce": 0.76}, "net_spin_moment_μB_per_formula_unit": 0.85}, "list_of_orders_from_another_structure_or_filling": [{"order": "spins opposed in half of the Ce–Ce pairs at 3.76 Å, all at 5.64 Å and half at 11.41 Å", "energy_meV_per_magnetic_atom": -133}, {"order": "spins opposed in 1/4 of the Ce–Ce pairs at 3.76 Å, half at 5.64 Å and 1/4 at 11.41 Å", "energy_meV_per_magnetic_atom": -131}, {"order": "spins opposed in half of the Ce–Ce pairs at 3.76 Å, none at 5.64 Å and half at 11.41 Å", "energy_meV_per_magnetic_atom": -56}, {"order": "parallel spins", "energy_meV_per_magnetic_atom": 0}, {"order": "spins opposed in all of the Ce–Ce pairs at 3.76 Å, none at 5.64 Å and none at 11.41 Å", "energy_meV_per_magnetic_atom": 8.9}]}, "ground_state": {"method": "r²SCAN+rVV10", "program": "dft", "energy_above_hull_meV_per_atom": 6}, "notes_on_the_results": {"notes": ["By their coarse meshes of k-points, the list's energies can be several meV off.", "The magnetic order is undecided, since the lowest states are too close to rank with confidence. One of them has opposed spins and no net moment, and the values are for another.", "This is the lowest state found from 12 collinear starts. The list's distances and energies, per Ce, are from rougher runs with fewer k-points, on the structure to which parallel spins first relaxed. With the two compared states relaxed and with the full k-points, the best other state lies 2.0 meV per Ce higher. The list leaves out further states, from +0.4 up.", "Parallel spins gain 140 meV per Ce on leaving the crystal's symmetry, under which the electrons share a degenerate level's orbitals equally. That comes from filling some of those orbitals rather than others, together with the distortion, and mostly from the filling if the atoms hardly move.", "Spin–orbit coupling, which the search of orders leaves out, splits an f shell's levels by itself, so the real crystal may gain nothing by distorting.", "A distortion to a lower symmetry strains the crystal by up to 0.4%, which is averaged out in the structure that is given.", "The list is from before parallel spins gained 140 meV per Ce, so its differences hold much of that gain, and aren't couplings of the spins."]}}